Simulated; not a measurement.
{"formula": "Fe3O2(O2)3", "space_group": "R-3m", "property": "orbital make-up of the electronic states", "method": {"name": "r²SCAN+U (U = 2.5 eV on Fe), with Löwdin's projections of the states", "program": "our DFT code", "known_error": "In our tests on eleven compounds of Cr to Ni, VASP's U, which acts on other orbitals than our DFT code's, gave the d states 1 to 9 points more of the valence edge, in one made the lowest empty state another band's, and moved the d states' centre up by up to 0.4 eV and the anion's p down by up to 0.6 in the five where those were compared, while another choice of orbitals often changes a share by 10 to 60% of itself."}, "notes": ["Our DFT code projects the states on free atoms' orbitals, made orthogonal by Löwdin's method, and our own script averages over energy, so counts and shares are approximate.", "A shell's centre is the mean energy of the middle 80% of its filled states, over all its element's atoms, and its marks are the means around their 10% and 90% points. Its count includes its share of the bonds, so a formally empty shell has one too.", "What a shell has below the lowest energy that is counted, as in the 2s bands of N, O and F, is left out, so its count can be short.", "Energies are from the Fermi level, and states are counted down to −12 eV. A shell may have gaps between its marks, so its centre is a mean and needn't be a level. Weight in a distant band can pull a mark far out, and the centre too.", "The U lowers the filled states of the shell that it acts on and raises the empty ones, so these figures depend on its size.", "Densities of states are of both spins, and are converged to about 5%, except beside narrow peaks and in dips. Those at the Fermi level are averaged over about 0.1 eV, so beside a steep edge they take in its tail.", "The rest of the states lies in shells that aren't named, such as most elements' outer s, or in no orbital, as between the atoms. Most metals' empty p shells aren't projected on, so their neighbours' counts and shares take in part of that weight.", "The remaining notes are on the crystal's structure and ground state.", "A non-collinear magnetic order, of which none was calculated, may be lower.", "The crystal's O₂ or O₃ groups have unpaired electrons, which r²SCAN+U spreads into a band. The superoxides of K, Rb and Cs are really insulators (Kováčik et al., 2012, arXiv:1206.1423), and this crystal may well be one too.", "r²SCAN+U can choose the wrong magnetic order, or give one to a crystal that really has none."], "caution": "The crystal's structure or ground state is in some doubt; see the notes after the results.", "values": {"filled_shells": {"Fe 3d": {"electrons_per_atom": 5.7, "centre_eV": -6.22, "lower_mark_eV": -8.1, "upper_mark_eV": -2.1}, "O 2p": {"electrons_per_atom": 4.6, "centre_eV": -4.37, "lower_mark_eV": -8.1, "upper_mark_eV": -1.0}}, "states_at_the_fermi_level_per_eV_per_atom": 0.058, "mean_states_per_eV_per_atom_in_ranges_from_the_fermi_level": {"−1.5 to 0 eV": 0.52, "−0.3 to 0 eV": 0.23, "0 to 0.3 eV": 0.091, "0 to 1.5 eV": 0.12}, "shares_at_the_fermi_level_percent": {"O 2p": 90, "Fe 3d": 9, "the rest": 1}, "states_at_the_fermi_level_per_eV_per_atom_of_its_element": {"Fe 3d": 0.019, "O 2p": 0.071}}, "structure": {"cell": {"a": 6.617, "c": 9.422}, "sites": [["Fe", "9d", 0.5, 0, 0.5], ["O", "6c", 0, 0, 0.1368], ["O", "18f", 0.3956, 0, 0]], "relaxed_in": "r²SCAN+U (U = 2.5 eV on Fe)", "starting_structure": "a calculated one, made by putting other elements into a structure from the Materials Project or the Crystallography Open Database and relaxing it with the learned potential PET-OMat"}, "ground_state": {"method": "r²SCAN+U", "program": "our DFT code", "energy_above_hull_meV_per_atom": 257, "magnetic_order": "antiferromagnetic"}, "notes_on_the_results": {"notes": ["Within 1.5 eV of the Fermi level the density of states, per eV and atom and averaged over about 0.1 eV, is highest (0.87) at −1.30 eV. It stays above half of that from −1.78 to −0.53 eV. Unaveraged, it is under 0.002, as in a gap or a very light band, from about +0.77 to +1.22 eV.", "The remaining notes are on the crystal's structure and ground state.", "In its magnetic order, a distortion strains the crystal by up to 0.7% and shifts atoms by up to 0.02 Å, which is averaged out in the structure that is given.", "The electrons with a U may settle in several states, and this is the lowest that a search found in this cell."]}, "run_times": {"this_property": ["Our DFT code, r²SCAN+U single point with density of states (22 atoms, 196 k-points, 1,372-point k-mesh for the density of states, spin-polarised): 4.7 min on 16 vCPUs (AMD EPYC)."]}}